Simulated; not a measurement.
{"formula": "C16H16N2O3", "space_group": "P-1", "property": "relaxed structure and formation energy", "method": {"name": "r²SCAN+rVV10", "program": "dft", "known_error": "On molecular and organic crystals with hydrogen in our tests, none with a Hubbard U, it put 14 formation energies 0.1 eV per atom below their measured enthalpies, and made volumes 5% too small, on average. Its competing phases and elements may have used any of our builds. Put on one zero, their energies agreed within 0.13 meV per atom in nine of ten, but about one magnetic run in fifty ended in another state."}, "notes": ["The hull is built from a list of measured and predicted phases of these elements, in the same method. Most of those were relaxed by a learned potential and then loosely by DFT, which in a few left the potential's cell as it was.", "The formation energy leaves out zero-point energy, which matters with so much hydrogen, and in our tests those of compounds rich in N–H bonds lay 0.06 to 0.19 eV per atom below their measured enthalpies.", "The cohesive energy is relative to free atoms, and not to free molecules.", "An organic compound can lie far above the hull and still keep, since its bonds change only over high barriers.", "The groups are judged by their atoms' distances, and leave out bonds to metals.", "A label such as C1 counts that element's sites, in the structure's order.", "The formation energy is relative to graphite, H₂ molecules, O₂ molecules and N₂ molecules.", "Our list of phases has no other structure of this formula, so none was compared.", "In a crystal of molecules, the gap in r²SCAN+rVV10 was typically 35 to 45% narrower than by G₀W₀ in our tests."], "values": {"formation_energy_eV_per_atom": -0.192, "energy_above_hull_meV_per_atom": 184, "cohesive_energy_eV_per_atom": 5.03, "band_gap_eV": 2.68, "gap_is_direct": true, "least_direct_gap_eV": 2.68, "density_g_per_cm3": 1.5, "volume_Å3_per_atom": 8.49, "magnetic_order": "none", "covalent_groups_of_non_metals_per_formula_unit": {"C16H16N2O3": 1}, "dimensions_of_bonding": 0, "is_polar": false, "nearest_neighbours_Å": {"H–N": 1.02, "C–H": 1.08, "C–O": 1.24, "C–N": 1.33, "C–C": 1.36}, "neighbours": {"C1 and C13": "2 H at 1.09 to 1.10 Å (108° apart), 1 N at 1.45 to 1.47 Å and 1 C at 1.51 Å (N–C–C 109 to 111°)", "C2 and C6": "3 C at 1.40 to 1.49 Å", "C3, C7, C9, C10, C12 and C15": "1 H at 1.08 Å and 2 C at 1.36 to 1.42 Å (C–C–C 119 to 123°)", "C4 and C11": "1 O at 1.25 to 1.35 Å and 2 C at 1.40 to 1.49 Å", "C5": "2 N at 1.33 and 1.37 Å and 1 C at 1.43 Å", "C8": "2 H at 1.09 Å (108° apart) and 2 C at 1.51 Å (C–C–C 109°)", "C14": "3 H at 1.09 Å and 1 O at 1.43 Å", "C16": "1 O at 1.24 Å, 1 N at 1.42 Å and 1 C at 1.42 Å", "H1, H2, H3, H5, H6, H7, H8, H9, H10, H11, H12, H13, H14, H15 and H16": "1 C at 1.08 to 1.10 Å", "H4": "1 N at 1.02 Å, facing 1 O at 1.79 Å (N–H···O 136°)", "O1 and O3": "1 C at 1.24 to 1.25 Å", "O2": "2 C at 1.35 and 1.43 Å (116° apart)", "N1": "1 H at 1.02 Å and 2 C at 1.33 and 1.45 Å (C–N–C 125°)", "N2": "3 C (1 at 1.37, 1 at 1.42 and 1 at 1.47 Å)"}, "lowest_mixture_of_other_formulas": [{"formula": "C", "share_of_atoms": 0.405}, {"formula": "NH3·H2O", "space_group": "Pbca", "share_of_atoms": 0.378, "formation_energy_eV_per_atom": -0.675}, {"formula": "CH4", "space_group": "I-43m", "share_of_atoms": 0.135, "formation_energy_eV_per_atom": -0.258, "structure_is_from": "the Materials Project"}, {"formula": "H2O", "space_group": "R-3", "share_of_atoms": 0.081, "formation_energy_eV_per_atom": -1.067, "structure_is_from": "the Materials Project"}], "energy_above_that_mixture_meV_per_atom": 184}, "structure": {"cell": {"a": 7.828, "b": 8.142, "c": 10.662, "alpha": 77.32, "beta": 73.07, "gamma": 78.93}, "sites": [["C", "2i", 0.0289, 0.1647, 0.0712], ["C", "2i", 0.0866, 0.5266, 0.2187], ["C", "2i", 0.0878, 0.2596, 0.5509], ["C", "2i", 0.095, 0.3868, 0.748], ["C", "2i", 0.1288, 0.3813, 0.1544], ["C", "2i", 0.1426, 0.2496, 0.6666], ["C", "2i", 0.1464, 0.1309, 0.4763], ["C", "2i", 0.1904, 0.0491, 0.106], ["C", "2i", 0.2321, 0.5864, 0.2399], ["C", "2i", 0.2584, 0.1058, 0.7039], ["C", "2i", 0.2557, 0.9844, 0.5187], ["C", "2i", 0.3116, 0.9721, 0.6338], ["C", "2i", 0.3484, 0.1486, 0.0651], ["C", "2i", 0.3902, 0.7023, 0.4974], ["C", "2i", 0.4055, 0.5101, 0.2057], ["C", "2i", 0.4495, 0.3625, 0.1455], ["H", "2i", -0.0003, 0.3698, 0.5173], ["H", "2i", 0.0491, 0.1957, 0.9633], ["H", "2i", 0.0948, 0.8923, 0.8865], ["H", "2i", 0.1221, 0.6087, 0.8567], ["H", "2i", 0.1038, 0.1395, 0.3868], ["H", "2i", 0.1598, 0.0003, 0.2132], ["H", "2i", 0.2039, 0.7011, 0.2823], ["H", "2i", 0.2263, 0.9398, 0.0549], ["H", "2i", 0.3065, 0.0978, 0.791], ["H", "2i", 0.3083, 0.6502, 0.595], ["H", "2i", 0.3948, 0.8603, 0.6701], ["H", "2i", 0.3909, 0.1873, 0.9568], ["H", "2i", 0.4079, 0.618, 0.4271], ["H", "2i", 0.4644, 0.0761, 0.0976], ["H", "2i", 0.5168, 0.5595, 0.2185], ["H", "2i", 0.522, 0.7166, 0.506], ["O", "2i", 0.2177, 0.4182, 0.7891], ["O", "2i", 0.3007, 0.8608, 0.4438], ["O", "2i", 0.3972, 0.7147, 0.8898], ["N", "2i", -0.0022, 0.6803, 0.8752], ["N", "2i", 0.3027, 0.3022, 0.1253]], "relaxed_in": "r²SCAN+rVV10", "before_relaxation": {"source": "a measured one from the Crystallography Open Database", "space_group": "P-1", "cell": {"a": 7.954, "b": 8.332, "c": 11.063, "alpha": 77.91, "beta": 73.38, "gamma": 77.64}, "sites": [["C", "2i", 0.025, 0.1795, 0.0747], ["C", "2i", 0.0801, 0.5303, 0.2218], ["C", "2i", 0.0949, 0.2586, 0.5535], ["C", "2i", 0.0996, 0.3837, 0.7436], ["C", "2i", 0.1214, 0.3875, 0.1602], ["C", "2i", 0.1457, 0.2461, 0.6658], ["C", "2i", 0.1506, 0.1313, 0.4822], ["C", "2i", 0.182, 0.0633, 0.1081], ["C", "2i", 0.2259, 0.5872, 0.2397], ["C", "2i", 0.2538, 0.1009, 0.7032], ["C", "2i", 0.2537, 0.9851, 0.5232], ["C", "2i", 0.305, 0.9696, 0.6348], ["C", "2i", 0.3389, 0.1542, 0.0723], ["C", "2i", 0.3885, 0.7071, 0.495], ["C", "2i", 0.3953, 0.5109, 0.2055], ["C", "2i", 0.4387, 0.3644, 0.1488], ["H", "2i", 0.0221, 0.3544, 0.5262], ["H", "2i", 0.046, 0.2086, 0.9826], ["H", "2i", 0.0798, 0.8738, 0.8931], ["H", "2i", 0.1095, 0.616, 0.8522], ["H", "2i", 0.1187, 0.1436, 0.4057], ["H", "2i", 0.1541, 0.0213, 0.199], ["H", "2i", 0.2029, 0.6824, 0.2771], ["H", "2i", 0.2112, 0.9694, 0.0625], ["H", "2i", 0.293, 0.0916, 0.7763], ["H", "2i", 0.3154, 0.6613, 0.5747], ["H", "2i", 0.3734, 0.8717, 0.6638], ["H", "2i", 0.3757, 0.1833, 0.9801], ["H", "2i", 0.4122, 0.6329, 0.4342], ["H", "2i", 0.4377, 0.0815, 0.1006], ["H", "2i", 0.4854, 0.5546, 0.219], ["H", "2i", 0.4986, 0.721, 0.5077], ["O", "2i", 0.2233, 0.4154, 0.7786], ["O", "2i", 0.2982, 0.8642, 0.4481], ["O", "2i", 0.4108, 0.7141, 0.8851], ["N", "2i", 0.0032, 0.6711, 0.8685], ["N", "2i", 0.2938, 0.3069, 0.1307]]}}, "measured": ["Measured at 294 K: a = 7.954 Å, b = 8.332 Å, c = 11.063 Å, α = 77.91°, β = 73.38° and γ = 77.64° (Acta Crystallographica E, 2007; COD 2214057). The relaxed volume is 7.3% smaller. In the measured cell, the relaxed fractional coordinates put every atom but H within 0.14 Å of its measured place, and every H within 0.28 Å. A measured place of H is often rough, above all where it was found with X-rays, which hardly see H and put it too near the atom that it is bonded to."], "notes_on_the_results": {"notes": ["DFT reaches this structure both by itself and after a learned potential has taken the relaxation's first steps. No distortion of lower symmetry was looked for, except any that an order of spins or orbitals brings, so the crystal may be unstable against one.", "Its volume ends 7% smaller than in the measured structure from which it began. The calculation leaves out thermal and zero-point expansion.", "The strongest bonds, judged by their lengths, form separate C₁₆H₁₆O₃N₂ groups, and the shortest contact between those is H–H at 2.07 Å. Between atoms other than H it is C–O at 3.13 Å.", "No moments survive from a start with parallel spins.", "The band gap is direct, at the zone-boundary point k = (0.5, 0.5, 0.5). The conduction bands are as low at a point near k = (0.44, 0.17, 0.5), to within 0.01 eV. Here k is in the reciprocal axes of the conventional cell."]}, "run_times": {"relaxation_and_ground_state": ["The learned potential PET-MAD, first guess at the structure, which DFT may not use (74 atoms): 39 s on 4 vCPUs (Intel Xeon).", "r²SCAN+rVV10 single point, 2 runs (74 atoms, 18 k-points, spin-polarised): 14 to 17 s each on 16 vCPUs.", "r²SCAN+rVV10 relaxation, 5 runs (74 atoms): from 15 s (18 k-points, 2 steps) to 62 s (18 k-points, 14 steps) on 16 vCPUs, summing to 2.5 min.", "r²SCAN+rVV10 single point with band energies, 2 runs (74 atoms, 18 k-points): 24 s (bands at 60 k-points) and 63 s (bands at 78 k-points) on 16 vCPUs.", "Together these used 73 vCPU-minutes."]}}